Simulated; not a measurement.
{"formula": "HfTiRu2", "space_group": "P4/mmm", "property": "Bader charges", "method": {"name": "r²SCAN, with Bader's analysis of the density", "program": "our DFT code", "known_error": "In our tests on over 100 crystals, our DFT code's and VASP's mean charges of an element differed by 0.01 e in the median, and by about 0.3 e at most, in perchlorates, where our DFT code's match a calculation with all the electrons."}, "notes": ["A Bader charge is not an oxidation state: in a salt it's usually smaller, and in an alloy it also counts how the atoms share the space.", "Our own script averages the atoms' charges, and gives any maximum of the density on a bond between two like atoms of a non-metal or metalloid to those atoms.", "Electrons between the atoms, as in an electride, count as an atom's unless the density has a maximum there.", "The values leave out spin–orbit coupling."], "structure": {"cell": {"a": 3.151, "c": 6.305}, "sites": [["Hf", "1a", 0, 0, 0], ["Ti", "1b", 0, 0, 0.5], ["Ru", "2h", 0.5, 0.5, 0.2612]], "relaxed_in": "r²SCAN", "starting_structure": "a calculated one from the Materials Project"}, "values": {"mean_charges_e": {"Hf": 1.55, "Ti": 1.46, "Ru": -1.5}, "mean_basin_volumes_Å3": {"Hf": 12.5, "Ti": 9.4, "Ru": 20.3}}, "ground_state": {"method": "r²SCAN", "program": "our DFT code", "energy_above_hull_meV_per_atom": 30, "magnetic_order": "none"}, "run_times": {"this_property": ["Our DFT code, r²SCAN single point with Bader charges (4 atoms, 3,388 k-points): 23 s on 4 vCPUs (AMD EPYC)."]}}